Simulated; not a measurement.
{"step": "CH3CHCH2* → CH3CHCH* + H*", "face": "β-Mo₂N(001)", "about": "Part of a network of reactions for the thermal atomic layer deposition of Mo2N on itself. The slab was cut from the crystal at rev-vdW-DF2's lattice (a = 4.244, c = 7.987 Å), and is 10.3 Å thick, with its lowest 67% of atoms held and Mo and N outermost. In rev-vdW-DF2 it had the lowest surface energy of 12 endings with the film's own formula, of 8 low-index faces that aren't polar, each in its smallest cell. In rev-vdW-DF2's tests of this slab with Cl, CO and an adatom, a finer k-mesh than the energies' moved an energy of adsorption by up to 0.03 eV (1.3%), a wider cell (where the site was the same) by 0.01 eV (0.4%), and more held layers by 0.01 eV (0.6%), where the percentages are of those energies' mean size. In rev-vdW-DF2 3.5% of the bulk crystal's phonon modes are imaginary, down to 125i cm⁻¹, so it may distort, though this slab didn't. By that functional's static energies this ending would take up more N wherever the film is stable, so a lone fragment here binds to a face that would probably be partly covered. Vibrations are taken on a rigid slab, so by the reduced mass the stretch of a bond to one of its N, other than H's, can be a quarter or more too low. The film is taken to be this form of the crystal, though it may grow in another, or be amorphous.", "method": "Plane-wave PAW DFT in our DFT code. rev-vdW-DF2 made the structures and vibrations, from starts that learned potentials proposed, and r²SCAN+rVV10, optB88-vdW and RPBE are single points on those structures. optB88-vdW is close kin to rev-vdW-DF2, so their agreement shows little, and RPBE has no dispersion, so it binds large fragments too weakly. A star marks what is adsorbed. Each fragment is alone in its cell on a clean face, where a film that grows is crowded and rough. Energies are electronic, with no zero-point energy unless they say so. The slab is Mo72N36, with its lowest 72 atoms held, in a cell of 1.08 nm² by 27.5 Å, with a dipole correction. Its k-mesh is 2×2 shifted for structures and 3×3 shifted for energies, which are extrapolated from a Gaussian smearing of 0.2 eV. Each energy had a search for lower electronic states. rev-vdW-DF2's also tested for a magnet, and the other methods have spin only where it found one. Wavenumbers are with the slab held still, so by the reduced mass the stretch of a bond to one of its atoms is too low, by up to about half where that atom is much the lighter. Reactants and products are each at their lowest found, and apart, from runs that aren't among those timed here. Free molecules and solids were relaxed in rev-vdW-DF2 too, in cells and meshes of their own, and each method has one cutoff for them and the slab. Atoms count as bonded within 1.22 times the sum of their covalent radii plus 0.1 Å, and hollows of different stacking aren't told apart.", "search": "The learned potential PET-MAD began 18 scans and 40 guesses with the bonds half made, and refined the lowest, which it also tried at 24 other places. Another learned potential climbed from 32 copies of the lowest tops. DFT tried 4 of the lowest paths, and a lower one may exist. Moves between sites and conformers are taken to be faster than the step. One calculator jumped between all these structures, which is the likely cause of any warning on its trajectory's energy.", "known_errors": ["Against 15 barriers of small molecules on Ru, Rh, Ir and NiAl, derived from measurements (three are those of functionals that match molecular beams, one of them RPBE), the mean absolute error was 0.41 eV (46% of the mean size) in rev-vdW-DF2, 0.50 (55%) in r²SCAN+rVV10, 0.35 (39%) in optB88-vdW and 0.16 (18%) in RPBE. On average rev-vdW-DF2 put the 7 from the gas 0.56 eV (77%) too low, the 5 splittings on the surface 0.29 eV (31%) too low and the 3 recombinations 0.28 eV (22%) too high. In rev-vdW-DF2, 29 differences between them of over 0.2 eV (0.87 on average) were 58% off, and 86% had the right sign. So rev-vdW-DF2 missed our pass mark (0.2 eV and 25%, with differences under 50% off and 85% right in sign). RPBE met it. Trends between faces are barely tested. No measured case had a halogen, a precursor or a large ligand, or was on Mo or a silicide.", "A random 162 steps were searched again on PET-MAD alone, about three times as hard and from another seed. In rev-vdW-DF2 its top was over 0.1 eV lower (about 14% of a typical barrier) in 24, and that much higher in 11. Only 10 of the lower ones were converged saddles that lead to the products, and those were at most 0.5 eV lower.", "As a test of the program alone, VASP made r²SCAN+rVV10 single points on the same structures for 1099 steps of smaller fragments without spin. Its barriers differed from our DFT code's by a mean 0.004 eV (0.6% of their mean size), and by at most 0.03."], "outcome": "The top is a saddle that was converged on DFT's forces, with a negative curvature along its mode. DFT relaxations from its two sides gave the structures before and after it. Those could stop at 0.05 eV/Å, so either may be a shelf and no true minimum.", "top_above_the_reactants_eV": {"rev-vdW-DF2": 0.49, "r²SCAN+rVV10": 0.51, "optB88-vdW": 0.52, "RPBE": 0.52, "range": "0.03 eV, 6% of their mean size (0.03 eV without RPBE)"}, "top_above_the_free_molecule_eV": {"rev-vdW-DF2": -1.03, "r²SCAN+rVV10": -1.21, "optB88-vdW": -0.88, "RPBE": 0.33, "range": "1.54 eV, 179% of their mean size (0.33 eV without RPBE)", "signs": "differ, but only by RPBE's"}, "reaction_energy_eV": {"rev-vdW-DF2": -0.11, "r²SCAN+rVV10": -0.07, "optB88-vdW": -0.05, "RPBE": -0.03, "range": "0.08 eV, of values near zero (0.06 eV without RPBE)", "signs": "too near zero to tell"}, "rates": {"about": "By transition-state theory, at kT/h over the highest in free energy of the top and the two sides, with no tunnelling, diffusion or count of equivalent paths. Where two fragments meet, a constant is per site, and is to be multiplied by both coverages. The adsorbate's atoms vibrate harmonically on a rigid slab, with imaginary modes and those under 50 cm⁻¹ raised to that, which understates the entropy of what is loosely bound.", "°C": [200, 300, 400], "forward": {"rev-vdW-DF2_zero_point_change_to_the_top_eV": -0.12, "rev-vdW-DF2_prefactor_over_the_top_at_300_°C_per_s": "6.2e+12", "log10_rate_constant_per_s": {"rev-vdW-DF2": [8.7, 9.5, 10.0], "r²SCAN+rVV10": [8.5, 9.3, 9.9], "optB88-vdW": [8.5, 9.3, 9.8], "RPBE": [8.4, 9.2, 9.8], "range": [0.3, 0.3, 0.2], "range_without_RPBE": [0.2, 0.2, 0.2]}}, "backward": {"rev-vdW-DF2_zero_point_change_to_the_top_eV": 0.06, "rev-vdW-DF2_prefactor_over_the_top_at_300_°C_per_s": "6.1e+12", "log10_rate_constant_per_s": {"rev-vdW-DF2": [5.8, 7.0, 7.8], "r²SCAN+rVV10": [5.9, 7.1, 8.0], "optB88-vdW": [6.2, 7.3, 8.1], "RPBE": [6.3, 7.5, 8.2], "range": [0.5, 0.5, 0.4], "range_without_RPBE": [0.4, 0.3, 0.3]}}, "from_the_gas": {"about": "Of an ideal gas that is trapped at every collision, and then either leaves or takes this step, on 15 sites a nm².", "collisions_per_site_and_s_at_10_Pa": [12000.0, 11000.0, 10000.0], "log10_chance_per_collision": {"rev-vdW-DF2": [0.0, 0.0, 0.0], "r²SCAN+rVV10": [0.0, 0.0, 0.0], "optB88-vdW": [0.0, 0.0, 0.0], "RPBE": [-7.5, -7.1, -6.8], "range": [7.5, 7.1, 6.8], "range_without_RPBE": [0.0, 0.0, 0.0]}}}, "in_rev-vdW-DF2": {"apart": {"CH3CHCH2*": "C to 2 Mo (×2); H to 1 Mo (×3); C to 1 Mo", "CH3CHCH*": "C to 2 Mo (×2); H to 1 Mo (×2); C to 1 Mo", "H*": "H to 4 Mo"}, "along_the_path": {"before": {"eV_against_the_top_on_the_structures_mesh": -0.49, "parting_C1–H3_Å": 1.15, "bonded": "C to 2 Mo (×2); H to 1 Mo (×3); C to 1 Mo"}, "top": {"eV_against_the_top_on_the_structures_mesh": 0.0, "parting_C1–H3_Å": 1.72, "bonded": "C to 2 Mo (×2); H to 1 Mo (×3); C to 1 Mo"}, "after": {"eV_against_the_top_on_the_structures_mesh": -0.57, "parting_C1–H3_Å": 3.86, "bonded": "C to 2 Mo (×2); H to 4 Mo; H to 1 Mo (×2); C to 1 Mo"}}, "at_the_top": {"bonds_to_the_slab_Å": {"C1–Mo(s)": [2.15, 2.33], "H3–Mo(s)": [1.74], "C4–Mo(s)": [2.22, 2.4], "H5–Mo(s)": [2.03], "C6–Mo(s)": [2.47], "H7–Mo(s)": [2.01]}, "own_bonds_Å": {"C1–H2": 1.11, "C1–C4": 1.47, "C4–H5": 1.17, "C4–C6": 1.52, "C6–H7": 1.17, "C6–H8": 1.1, "C6–H9": 1.1}, "bader_charge_e": -0.95, "bader_charges_e": {"C1": -0.41, "H2": 0.02, "H3": -0.2, "C4": -0.28, "H5": -0.06, "C6": -0.05, "H7": -0.06, "H8": 0.04, "H9": 0.05}, "work_function_eV": {"clean": 4.15, "with_it": 3.77}, "d_band_centre_of_the_bonded_atoms_when_clean_eV": -0.3, "largest_move_of_a_slab_atom_Å": 0.15, "wavenumbers_cm-1": "760i 153 223 291 308 321 372 455 527 658 852 890 946 1016 1029 1123 1163 1271 1335 1377 1544 1748 2252 2280 2896 2967 3039", "structure_Å": "C1 0.00 0.00 1.33; H2 0.53 -0.16 2.29; H3 0.78 1.53 1.47; C4 -1.46 0.14 1.39; H5 -2.00 -0.87 1.63; C6 -2.13 1.19 2.26; H7 -2.69 2.05 1.69; H8 -2.94 0.79 2.88; H9 -1.39 1.74 2.86; Mo(s) 0.71 1.54 -0.27; Mo(s) 0.68 -1.32 -0.22; Mo(s) -2.24 -1.34 -0.32; Mo(s) -2.24 1.50 -0.20"}}, "notes": ["No barrier was sought between the gas and its adsorbed state."], "run_times": ["a search for a fragment's poses with the learned potential PET-MAD (117 atoms): 771 s on 16 vCPUs (AMD EPYC).", "a search for a step's saddles with the learned potential PET-MAD (117 atoms): 776 s on 16 vCPUs (Intel Xeon).", "rev-vdW-DF2 search for a saddle and its ends in our DFT code, with the learned potential PET-MAD choosing the steps, 2 runs (117 atoms): 772 to 2,170 s each on 16 vCPUs (Intel Xeon).", "rev-vdW-DF2 relaxation of a slab in our DFT code (108 atoms): 56 s on 16 vCPUs (AMD EPYC).", "rev-vdW-DF2 single point on a slab in our DFT code, with a search for lower electronic states, 3 runs (108 to 117 atoms): 31 to 1,701 s each on 16 vCPUs (AMD EPYC, Intel Xeon).", "r²SCAN+rVV10 single point on a slab in our DFT code, with a search for lower electronic states, 2 runs (108 to 117 atoms): 227 to 412 s each on 16 vCPUs (AMD EPYC).", "optB88-vdW single point on a slab in our DFT code, with a search for lower electronic states, 2 runs (108 to 117 atoms): 95 to 161 s each on 16 vCPUs (Intel Xeon).", "RPBE single point on a slab in our DFT code, with a search for lower electronic states, 2 runs (108 to 117 atoms): 75 to 122 s each on 16 vCPUs (AMD EPYC, Intel Xeon).", "searches for saddles and their ends with a learned potential, and not DFT (117 atoms): 22 s on one shared H100.", "rev-vdW-DF2 force constants of an adsorbate by finite differences in our DFT code, 2 runs (117 atoms): 524 to 1,255 s each on 16 vCPUs (AMD EPYC, Intel Xeon)."]}